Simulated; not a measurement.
{"formula": "YMn4Al8", "space_group": "I4/mmm", "property": "surface energy and work function", "of": {"face": "(1 0 1)", "terminations": ["YMn2Al2, with Al at 1.23 Å beneath it as cut", "Al, with Al at 0.28 Å and Mn2Al2 at 0.98 Å beneath it as cut"]}, "method": {"name": "r²SCAN on a slab", "program": "dft", "known_error": "In our r²SCAN tests on four faces of Fe and Ni, work functions were 0.25 to 1.0 eV too low, and Fe's mean surface energy matched measurement; other magnets' are untested."}, "notes": ["The slab was started in the crystal's magnetic order, and no other was tried at the face.", "The surface stress is rough: in our test on one face of a metal, it went from 0.8 to 1.9 N/m with the mesh and the thickness.", "The moments are sizes, for each element's outermost atoms, however deep those lie. Each is within a sphere whose radius is about 0.4 of its atom's shortest bond, so a change in that bond at the face changes the value by that alone.", "The cut breaks 22.0 Al–Al (2.76 to 3.23 Å), 17.6 Mn–Al (2.57 to 2.69 Å), 11.0 Y–Al (3.04 to 3.22 Å), 4.4 Mn–Mn (2.54 Å) and 4.4 Y–Mn (3.39 Å) bonds per nm², for the two new faces together.", "The slab's two sides differ, so its energy and stress are their means, and any pair of numbers is in the order of the terminations.", "The slab is bare and stoichiometric. A learned potential (PET-OMat) chose its cut and starting positions, from which r²SCAN relaxed it, with its middle held. A reconstruction may have been missed, and no other thickness was tried.", "The remaining notes are on the crystal's structure and ground state.", "A non-collinear magnetic order, of which none was calculated, may be lower.", "r²SCAN can give a metal moments that are too large, or that the real one lacks, and can choose the wrong order."], "caution": "The crystal's structure or ground state is in some doubt; see the notes after the results.", "values": {"mean_surface_energy_J_per_m2": 1.64, "work_function_eV": [3.83, 4.42], "mean_tensile_surface_stress_averaged_over_directions_N_per_m": 0.1, "outer_atoms_move_out_from_slab_middle_A": [{"Mn": 0.14, "Al": -0.05, "Y": -0.07}, {"Al": -0.09}], "moment_within_spheres_of_topmost_atoms_μB": [{"Mn": 3.96}, {"Mn": 3.18}], "their_moment_within_spheres_in_the_crystal_μB": [{"Mn": 2.74}, {"Mn": 2.74}]}, "structure": {"cell": {"a": 8.892, "c": 5.088}, "sites": [["Y", "2a", 0, 0, 0], ["Mn", "8f", 0.25, 0.25, 0.25], ["Al", "8i", 0.3421, 0, 0], ["Al", "8j", 0.2786, 0.5, 0]], "relaxed_in": "r²SCAN", "starting_structure": "a calculated one from the Materials Project", "slab": {"atoms": 78, "thickness_A": 13.2, "surface_cell": {"a": 8.89, "b": 10.25, "gamma": 90.0}}}, "ground_state": {"method": "r²SCAN", "program": "dft", "energy_above_hull_meV_per_atom": 0, "magnetic_order": "antiferromagnetic"}, "notes_on_the_results": {"notes": ["Another cut of this face gives 1.62 J/m², as the mean of its two sides.", "The remaining notes are on the crystal's structure and ground state.", "Against the structure on which the magnetic orders were first compared, the lowest one's relaxation strains the crystal by up to 2.3% and shifts atoms by up to 0.04 Å."]}, "run_times": {"this_property": ["The learned potential PET-OMat, first guess at the structure, which DFT may not use (26 atoms): 13 s on 4 vCPUs (AMD EPYC).", "The learned potential PET-OMat, screening and relaxations of candidate slabs, 4 runs: from 44 s (at most 96 atoms, 1 face) to 2.5 min (at most 191 atoms, 6 faces) on 16 vCPUs (Intel Xeon), summing to 5.4 min.", "r²SCAN relaxation in a fixed cell, 6 runs (spin-polarised, cell with vacuum): from 1.8 min (52 atoms, 24 k-points, 5 steps) to 6.8 min (78 atoms, 20 k-points, 5 steps) on 16 vCPUs (AMD EPYC), summing to 21 min.", "r²SCAN single point, 9 runs (spin-polarised): from 64 s (26 atoms, 616 k-points) to 7.8 min (78 atoms, 42 k-points, cell with vacuum) on 16 vCPUs (AMD EPYC), summing to 25 min.", "Together these used 14 vCPU-hours.", "These runs were for 6 cuts of its faces together."]}}